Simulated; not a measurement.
{"formula": "C2H10F7N2Ta", "space_group": "C2/c", "property": "orbital make-up of the electronic states", "method": {"name": "r²SCAN+rVV10, with Löwdin's projections of the states", "program": "our DFT code", "known_error": "In our tests on 61 crystals, our DFT code and VASP agreed within 0.05 eV on a centre and 1 point on a share nine times in ten, but another choice of orbitals often changes a share by 10 to 60% of itself, and typically moves a centre by 0.1 eV, or by 0.3 for an early metal's d and 0.7 for a metal's p."}, "notes": ["Our DFT code projects the states on free atoms' orbitals, made orthogonal by Löwdin's method, and our own script averages over energy, so counts and shares are approximate.", "A shell's centre is the mean energy of the middle 80% of its filled states, over all its element's atoms, and its marks are the means around their 10% and 90% points. Its count includes its share of the bonds, so a formally empty shell has one too.", "What a shell has below the lowest energy that is counted, as in the 2s bands of N, O and F, is left out, so its count can be short.", "Energies are from the valence-band top, and states are counted down to −12 eV. A shell may have gaps between its marks, so its centre is a mean and needn't be a level. Weight in a distant band can pull a mark far out, and the centre too.", "The shares of the highest filled and the lowest empty state are means over any states that are degenerate with them. Those within 0.3 eV can differ, since a flatter band nearby can outweigh that state.", "The rest of the states lies in shells that aren't named, such as most elements' outer s, or in no orbital, as between the atoms. Most metals' empty p shells aren't projected on, so their neighbours' counts and shares take in part of that weight.", "These states are calculated without spin–orbit coupling, which would split Ta 5d.", "The remaining notes are on the crystal's structure and ground state.", "In a crystal of molecules, the gap in r²SCAN+rVV10 was typically 35 to 45% narrower than by G₀W₀ in our tests.", "With spin–orbit coupling a gap in r²SCAN+rVV10 is usually too narrow, so it needn't be nearer the real one than the gap without."], "values": {"filled_shells": {"N 2p": {"electrons_per_atom": 4.1, "centre_eV": -5.44, "lower_mark_eV": -8.0, "upper_mark_eV": -2.2}, "H 1s": {"electrons_per_atom": 0.6, "centre_eV": -4.82, "lower_mark_eV": -9.8, "upper_mark_eV": -1.1}, "Ta 5d": {"electrons_per_atom": 2.0, "centre_eV": -3.58, "lower_mark_eV": -4.2, "upper_mark_eV": -3.0}, "C 2p": {"electrons_per_atom": 3.0, "centre_eV": -3.38, "lower_mark_eV": -7.4, "upper_mark_eV": -1.0}, "F 2p": {"electrons_per_atom": 5.6, "centre_eV": -1.96, "lower_mark_eV": -3.8, "upper_mark_eV": -0.6}}, "shares_within_0.3_eV_of_the_valence_band_top_percent": {"F 2p": 93, "C 2p": 2, "N 2p": 2, "H 1s": 2}, "shares_within_0.3_eV_of_the_conduction_band_bottom_percent": {"Ta 5d": 73, "F 2p": 21, "H 1s": 1, "the rest": 5}, "shares_of_the_highest_filled_state_percent": {"F 2p": 89, "C 2p": 4, "N 2p": 4, "H 1s": 2}, "shares_of_the_lowest_empty_state_percent": {"Ta 5d": 71, "F 2p": 21, "H 1s": 1, "the rest": 6}}, "structure": {"cell": {"a": 9.697, "b": 7.565, "c": 11.463, "beta": 107.13}, "sites": [["N", "8f", 0.1617, 0.0102, 0.4425], ["H", "8f", 0.1095, 0.1277, 0.0819], ["H", "8f", 0.113, 0.1056, 0.5973], ["H", "8f", 0.124, 0.0819, 0.8743], ["H", "8f", 0.149, 0.1326, 0.4017], ["H", "8f", 0.2695, 0.0139, 0.9844], ["Ta", "4e", 0, 0.5498, 0.25], ["C", "8f", 0.0801, 0.0033, 0.0329], ["F", "4e", 0, 0.8166, 0.25], ["F", "8f", 0.0902, 0.3426, 0.3461], ["F", "8f", 0.0881, 0.3668, 0.9196], ["F", "8f", 0.1781, 0.4319, 0.7113]], "relaxed_in": "r²SCAN+rVV10", "starting_structure": "a measured one from the Crystallography Open Database"}, "ground_state": {"method": "r²SCAN+rVV10", "program": "our DFT code", "energy_above_hull_meV_per_atom": 0, "magnetic_order": "none"}, "run_times": {"this_property": ["Our DFT code, r²SCAN+rVV10 single point with density of states (44 atoms, 75 k-points, 500-point k-mesh for the density of states): 51 s on 16 vCPUs (Intel Xeon)."]}}